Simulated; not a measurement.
{"material": "amorphous Co₇₁P₁₈Y₁₁", "nominal_atomic_percent": {"Co": 71.0, "P": 18.0, "Y": 11.0}, "how_its_cells_were_made": "The learned potential PET-OMat-S 1.0 cooled 4 melts of about 100 atoms (starting temperature 1900 to 2000 K) at 21 to 22 K/ps, with its pressure corrected to DFT's, to 45% of their starting temperature, and then to 300 K in a few ps. VASP, in r²SCAN at one k-point, with collinear spin from a ferromagnetic start, then relaxed each glass's atoms and volume at 0 K. So fast a quench leaves more disorder than a real glass has, and the composition may really crystallise or unmix.", "cell": "Number 4 of 4. One cell's values scatter about the glass's.", "atoms_in_the_cell": {"Co": 71, "P": 18, "Y": 11}, "structure": {"method": "A learned potential's quench, relaxed in r²SCAN by VASP.", "cubic_cell_side_angstrom": 10.883, "positions_angstrom": {"Co": [[6.08, 0.54, 0.03], [6.73, 8.02, 9.56], [5.05, 1.5, 9.0], [9.09, 8.42, 8.55], [1.79, 0.63, 4.78], [6.95, 5.36, 9.62], [5.09, 2.12, 5.9], [8.98, 10.16, 6.68], [7.86, 9.22, 0.34], [6.93, 9.02, 7.32], [5.15, 7.1, 7.76], [0.93, 9.61, 3.06], [7.37, 10.02, 4.65], [6.65, 6.75, 0.72], [9.97, 8.23, 1.77], [6.21, 4.8, 7.19], [10.01, 6.25, 7.26], [5.51, 9.26, 0.7], [6.19, 1.26, 3.96], [7.14, 10.76, 2.14], [7.6, 6.68, 7.81], [8.31, 1.36, 0.56], [0.12, 8.58, 6.9], [5.19, 9.63, 3.14], [5.0, 3.53, 3.1], [3.12, 7.29, 5.88], [4.33, 10.38, 5.17], [6.07, 4.41, 0.76], [6.64, 5.74, 2.95], [5.1, 4.02, 9.22], [5.67, 0.12, 7.05], [7.05, 8.35, 2.44], [5.88, 4.66, 4.92], [2.97, 8.08, 3.61], [3.77, 1.65, 3.79], [9.83, 10.66, 1.24], [8.1, 5.76, 5.55], [0.14, 0.27, 6.38], [4.68, 0.6, 1.94], [3.01, 5.76, 7.99], [3.82, 5.78, 4.01], [5.01, 9.59, 9.06], [8.85, 6.87, 10.62], [9.3, 1.99, 6.85], [9.11, 2.86, 9.19], [7.49, 3.14, 5.54], [10.81, 1.14, 8.5], [6.73, 2.55, 7.78], [8.46, 4.26, 7.42], [2.23, 4.86, 5.6], [0.93, 9.39, 0.5], [6.79, 2.71, 10.18], [8.95, 4.94, 3.51], [1.88, 9.3, 5.52], [8.57, 7.58, 4.02], [6.53, 2.21, 1.71], [9.86, 4.17, 5.49], [3.86, 3.47, 7.3], [2.57, 3.71, 3.42], [10.81, 5.91, 1.85], [2.58, 8.3, 8.05], [3.81, 0.12, 10.58], [0.39, 9.78, 8.83], [0.24, 4.06, 3.44], [2.42, 5.95, 1.96], [4.79, 7.48, 2.26], [3.14, 9.41, 1.38], [1.07, 3.01, 10.4], [0.55, 2.5, 5.19], [1.66, 0.69, 10.17], [10.28, 9.5, 4.75]], "P": [[4.5, 5.34, 1.94], [1.28, 6.65, 7.13], [9.36, 5.26, 9.17], [7.25, 3.53, 3.32], [10.35, 1.51, 10.63], [9.91, 8.96, 10.49], [2.46, 9.38, 9.88], [2.75, 2.67, 5.52], [8.62, 6.53, 2.0], [8.91, 9.67, 3.03], [3.03, 10.37, 3.38], [1.21, 4.19, 1.36], [1.31, 7.77, 1.89], [2.79, 4.06, 9.28], [4.3, 5.44, 6.24], [7.45, 0.9, 6.05], [4.34, 9.08, 6.94], [8.86, 7.94, 6.2]], "Y": [[5.9, 7.59, 5.05], [9.11, 3.98, 0.85], [2.74, 0.54, 7.6], [0.61, 3.79, 7.7], [4.14, 6.83, 10.37], [3.78, 2.9, 0.6], [9.19, 1.49, 3.83], [0.38, 6.77, 4.46], [0.76, 6.7, 9.98], [1.27, 1.3, 1.98], [8.05, 0.17, 9.01]]}}, "density": {"method": "The volume that VASP's r²SCAN gave after the learned potential's quench.", "known_error": "Against 31 measured amorphous metals it was 3% high on average, and its root-mean-square error in a change was 9%.", "g_per_cm3": 7.37}}